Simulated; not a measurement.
{"formula": "CaEu2Al2Ge4", "space_group": "C2/m", "property": "magnetic ground state among collinear orders", "method": {"name": "r²SCAN", "program": "dft", "known_error": "On compounds whose moments are Eu's in our tests, it told rightly whether a magnet has a net moment or is an antiferromagnet in 40 of 65, gave a net moment to 25 of the 51 antiferromagnets, and gave moments to all 6 that have no magnetic order. Its competing phases and elements may have used any of our builds. Put on one zero, their energies agreed within 0.13 meV per atom in nine of ten, but about one magnetic run in fifty ended in another state."}, "notes": ["The moments are spins alone, and a site's is that within a sphere whose radius is about 0.4 of its atom's shortest bond.", "A label such as Ge1 counts that element's sites, in the structure's order.", "The polarisation is averaged over about 0.1 eV.", "Eu's filled 4f levels lie too high, and can add states of one spin at the Fermi level, so the polarisation may be far too large.", "r²SCAN puts Eu's filled 4f levels too high, which narrows the gap of a compound of divalent Eu or closes it, and its volume can be 5% too small.", "r²SCAN can choose the wrong magnetic order in a metal."], "caution": "Some of these results are doubtful; see the notes after them.", "structure": {"cell": {"a": 12.176, "b": 4.139, "c": 8.689, "beta": 110.82}, "sites": [["Ca", "2a", 0, 0, 0], ["Eu", "4i", 0.3932, 0, 0.314], ["Al", "4i", 0.296, 0, 0.6481], ["Ge", "4i", 0.1, 0, 0.3858], ["Ge", "4i", 0.29, 0, 0.9451]], "relaxed_in": "r²SCAN", "starting_structure": "a calculated one from the Open Quantum Materials Database"}, "values": {"magnetic_order": "ferromagnetic", "kind_of_order_is_decided_in_this_method": true, "net_moment_μB_per_formula_unit": 14.0, "magnetisation_T": 0.8, "site_moments_μB": {"Eu": 6.8, "Ge1": -0.04}, "spin_polarisation_at_fermi_level_percent": 80, "list_of_orders": [{"order": "parallel spins", "energy_meV_per_magnetic_atom": 0}, {"order": "spins opposed in none of the Eu–Eu pairs at 3.35 Å, none at 4.14 Å, none at 5.72 Å and all at 5.91 Å", "energy_meV_per_magnetic_atom": 5.2}, {"order": "spins opposed in none of the Eu–Eu pairs at 3.35 Å, none at 4.14 Å, all at 5.72 Å and none at 5.91 Å", "energy_meV_per_magnetic_atom": 8.3}, {"order": "spins opposed in none of the Eu–Eu pairs at 3.35 Å, none at 4.14 Å, all at 5.72 Å and all at 5.91 Å", "energy_meV_per_magnetic_atom": 9.5}, {"order": "spins opposed in all of the Eu–Eu pairs at 3.35 Å, none at 4.14 Å, none at 5.72 Å and none at 5.91 Å", "energy_meV_per_magnetic_atom": 21}]}, "ground_state": {"method": "r²SCAN", "program": "dft", "energy_above_hull_meV_per_atom": 16}, "notes_on_the_results": {"notes": ["By their coarse meshes of k-points, the list's energies can be several meV off.", "This is the lowest state found from 13 collinear starts. The list's distances and energies, per Eu, are from rougher runs with fewer k-points, on the structure relaxed from parallel spins. With the full k-points, and relaxed only where that promised a gain, the best other state lies 4.5 meV per Eu higher. The list leaves out further states, from +11.4 up."]}}